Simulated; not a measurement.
{"material": "amorphous SiO₂/largely crystalline HfO₂ with an oxide layer of Tb", "family": "dipole layers between amorphous silica and largely crystalline hafnia", "design": {"dopant": "Tb", "codopant": null, "share": 50}, "added_cations_1e14_per_cm2": {"Tb": 7.26}, "method": "Learned potentials made this structure. NEP89 quenched the two films, and PET-MAD relaxed them, and then, with every mass set to 25 u, melted the middle of the stack at 5000 K, held it at 3200 K for 4.5 ps, cooled it to 1400 K in 9 ps and then to 100 K, and relaxed it. r²SCAN in our DFT code at 500 eV (PAW, Γ point, dipole correction) then relaxed it for up to 12 steps, towards 0.12 eV/Å. Atoms tagged 0 stayed where the potentials put them, and those tagged 2 moved as one body. The undoped stacks' and crystalline oxides' values were calculated beforehand in our DFT code, with the same PAW files. A threshold shift is the vacuum step of a blank, which is the same stack with a layer of HfO₂, less this stack's. The learned potential is poor for open 4f shells, so it melted Y in place of Tb, and only the DFT relaxation tells the two apart. There Tb is trivalent, with its 4f electrons held in the core, so their levels are left out of the gap.", "check_against_measurements": "This method missed its check: for six elements, differences between mean shifts were 0.32 V off, where 0.25 was allowed and predicting no change gives 0.44. That supports a large change's direction, and not its size. The other quantities are unchecked. No measured shift was compared for Tb.", "limits": "There is no silicon channel, gate metal or fixed charge, and the layer was put at the interface by hand. The potentials have no explicit long-range electrostatics. PET-MAD's energies favour large dipoles more than r²SCAN's do, so it probably exaggerates differences between layers. The slab's free faces can set its gap. The melt's height is fixed by an assumed volume for each oxide, which the added thickness mostly repeats.", "note": "This is one small glass. Its step scatters from glass to glass by 0.6 to 1.2 V, depending on the layer, so only the mean of many is a prediction. A state's shares are as our DFT code divides it among the atoms, and another division would give other shares.", "caution": "Some of these results are doubtful; see the notes after them.", "zero_of_the_shifts": "The blank only adds HfO₂ to HfO₂, which should shift nothing, yet its vacuum step lies 0.26 ± 0.05 V from that of the stack with no layer, for an unknown cause. So the zero of these shifts is unsure by about that much, and those from the blank were mostly more negative than the measured ones.", "threshold_shift_of_all_cells_V": {"mean": -0.387, "standard_error": 0.08, "cells": 128, "mean_from_the_stack_with_no_layer": -0.123}, "r2SCAN": {"vacuum_step_hafnia_less_silica_eV": -0.147, "slab_gap_eV": 3.917, "highest_filled_state_shares": {"O": 0.96, "Si": 0.0, "Hf": 0.04, "Tb": 0.0}, "lowest_empty_state_shares": {"O": 0.69, "Si": 0.19, "Hf": 0.03, "Tb": 0.09}, "threshold_shift_V": -1.714, "largest_force_left_eV_per_angstrom": 0.065, "dopants": {"Tb": {"effective_coordination_number": 5.52, "oxygen_bond_angstrom": 2.274, "share_of_its_oxygens_on_Si": 0.29, "share_of_its_oxygens_on_Hf": 0.79}}, "Si_O_Si_bridges": 43, "oxygens_on_one_Si": 10, "O_O_bonds": 0}, "structure_from_the_learned_potentials": {"cell_angstrom": [10.5, 10.5, 29.0], "elements": "O O O O Si O Si O O O O O Si O O Si Si Si O Si Si O O O Si O Si O O Si O O O Si O O O O O Si Si O O Si O O O O O Si Si O O O O O O Si Si O Si O O O Si Si O O Si O O Si O Hf Hf O O O O O O O O O O O O Hf O O Hf Hf O O O Hf Hf O O Hf O Hf Hf O Hf Hf Hf Hf O O Hf O Hf O O O O O O O O O O Hf O O O O Hf Hf Hf Hf O O O O Hf O Hf O O Hf O O Tb O Tb Tb O Tb O Tb O Tb O Tb O O O O O O Tb O", "tags": "01001111001000010100011011110001001000001110110010001011111100011010110121211222221112211222122211121112112111222212111121112122211212222221211111111111111111111111", "positions_angstrom": [[7.958, 3.794, 7.558], [6.11, 8.631, 10.006], [5.118, 6.359, 5.258], [9.864, 5.05, 6.007], [2.891, 9.705, 9.447], [0.766, 2.816, 9.657], [0.124, 5.025, 15.612], [6.8, 9.993, 12.142], [9.252, 0.925, 7.709], [0.346, 1.408, 5.576], [1.153, 3.87, 15.15], [6.62, 9.999, 7.572], [1.799, 3.466, 8.52], [5.679, 4.941, 7.347], [5.818, 0.955, 5.399], [1.909, 7.433, 11.165], [1.825, 1.175, 6.254], [5.997, 8.638, 11.622], [1.164, 7.209, 6.465], [4.845, 2.131, 5.95], [5.746, 4.946, 5.714], [6.434, 3.751, 9.598], [6.393, 2.271, 11.702], [1.703, 10.051, 6.259], [3.165, 4.442, 11.092], [4.623, 8.71, 12.421], [7.956, 6.345, 11.759], [4.829, 4.5, 11.532], [5.318, 7.782, 7.588], [0.31, 5.913, 7.039], [3.46, 8.271, 5.913], [2.53, 5.942, 10.934], [8.858, 8.914, 8.738], [5.643, 9.071, 8.521], [2.884, 8.592, 10.602], [2.117, 8.838, 8.338], [7.311, 4.863, 5.249], [4.976, 3.59, 5.198], [1.847, 2.175, 7.542], [2.095, 8.552, 6.74], [9.586, 7.51, 9.381], [9.828, 8.98, 14.66], [7.793, 0.672, 9.999], [9.296, 1.217, 6.08], [9.016, 6.619, 12.892], [3.068, 3.838, 9.543], [4.357, 10.012, 8.839], [9.771, 6.56, 8.064], [8.476, 6.716, 10.279], [6.4, 3.652, 8.031], [5.002, 7.804, 5.988], [8.697, 2.614, 5.504], [0.439, 7.58, 10.376], [8.28, 0.032, 5.53], [10.314, 0.254, 9.95], [8.459, 1.252, 12.715], [0.616, 6.573, 15.282], [9.01, 0.044, 9.047], [7.408, 0.931, 11.554], [2.125, 7.73, 12.781], [6.719, 10.214, 5.935], [3.318, 1.574, 5.676], [5.481, 2.404, 7.46], [2.704, 3.69, 12.44], [0.921, 1.358, 10.417], [8.514, 4.124, 6.061], [2.314, 0.622, 9.925], [6.064, 8.851, 5.31], [6.245, 3.808, 11.151], [6.649, 7.241, 12.089], [1.253, 4.799, 7.771], [3.497, 8.333, 13.53], [6.248, 2.428, 21.979], [2.916, 6.408, 19.869], [7.712, 2.426, 23.371], [0.311, 9.7, 17.682], [6.409, 3.287, 14.859], [0.994, 5.929, 21.982], [0.995, 9.433, 21.978], [0.997, 2.432, 21.988], [8.97, 9.442, 21.781], [3.759, 7.682, 23.738], [2.99, 3.411, 19.188], [10.461, 3.703, 20.129], [4.707, 1.579, 17.495], [6.565, 4.174, 23.801], [3.722, 9.443, 21.782], [10.138, 1.0, 16.907], [0.914, 0.644, 15.404], [3.757, 4.18, 23.748], [5.135, 7.677, 22.272], [7.717, 5.926, 23.37], [2.406, 8.262, 19.703], [1.32, 7.681, 23.79], [8.973, 2.43, 21.789], [5.129, 0.679, 22.271], [4.82, 2.438, 19.406], [0.026, 4.899, 17.218], [9.157, 4.922, 14.921], [10.379, 0.682, 22.273], [5.123, 0.659, 20.176], [4.72, 6.706, 16.527], [0.79, 9.518, 19.608], [6.57, 7.677, 23.797], [1.426, 2.206, 19.701], [9.124, 7.157, 14.848], [7.717, 9.43, 23.367], [4.111, 0.416, 15.852], [6.735, 2.578, 18.925], [10.335, 7.773, 20.062], [2.467, 5.929, 23.367], [6.244, 9.428, 21.982], [2.466, 2.43, 23.376], [9.005, 4.181, 23.745], [1.081, 2.206, 17.76], [1.313, 0.679, 23.8], [10.326, 0.812, 20.118], [4.076, 7.315, 14.647], [2.358, 0.418, 19.653], [5.277, 4.376, 20.151], [9.004, 0.678, 23.746], [3.462, 6.312, 17.962], [1.253, 5.742, 19.133], [6.438, 6.014, 19.46], [6.562, 0.679, 23.796], [8.962, 2.319, 17.887], [3.755, 0.682, 23.744], [1.316, 4.183, 23.802], [10.382, 7.682, 22.269], [8.608, 2.95, 19.68], [7.518, 8.408, 17.37], [10.381, 4.178, 22.276], [7.794, 7.488, 19.177], [8.972, 5.932, 21.785], [9.009, 7.683, 23.738], [3.724, 5.926, 21.785], [2.466, 9.433, 23.366], [3.722, 2.434, 21.79], [5.129, 4.175, 22.276], [0.841, 1.514, 11.985], [6.246, 5.925, 21.986], [9.748, 6.23, 18.79], [4.98, 7.396, 20.087], [7.442, 4.714, 11.87], [8.219, 3.215, 13.884], [7.368, 8.049, 15.308], [2.216, 4.323, 17.358], [4.149, 9.488, 19.122], [3.054, 9.684, 14.323], [1.342, 8.984, 15.757], [5.508, 8.498, 17.453], [1.561, 2.078, 13.864], [8.173, 10.278, 17.023], [6.943, 1.901, 16.797], [3.945, 4.865, 15.932], [4.422, 3.86, 14.17], [8.236, 4.897, 19.343], [6.257, 5.922, 17.492], [8.793, 1.684, 15.339], [3.121, 9.61, 17.012], [3.534, 2.013, 14.761], [9.181, 7.17, 17.042], [7.976, 10.214, 14.512], [6.005, 0.335, 15.349]]}, "structure_after_r2SCAN": {"cell_angstrom": [10.5, 10.5, 29.0], "elements": "O O O O Si O Si O O O O O Si O O Si Si Si O Si Si O O O Si O Si O O Si O O O Si O O O O O Si Si O O Si O O O O O Si Si O O O O O O Si Si O Si O O O Si Si O O Si O O Si O Hf Hf O O O O O O O O O O O O Hf O O Hf Hf O O O Hf Hf O O Hf O Hf Hf O Hf Hf Hf Hf O O Hf O Hf O O O O O O O O O O Hf O O O O Hf Hf Hf Hf O O O O Hf O Hf O O Hf O O Tb O Tb Tb O Tb O Tb O Tb O Tb O O O O O O Tb O", "tags": "01001111001000010100011011110001001000001110110010001011111100011010110121211222221112211222122211121112112111222212111121112122211212222221211111111111111111111111", "positions_angstrom": [[7.958, 3.794, 7.558], [6.114, 8.626, 9.988], [5.118, 6.359, 5.258], [9.864, 5.05, 6.007], [2.88, 9.727, 9.439], [0.741, 2.825, 9.626], [-0.035, 5.056, 15.513], [6.755, 10.022, 12.088], [9.252, 0.925, 7.709], [0.346, 1.408, 5.576], [0.985, 3.906, 15.032], [6.62, 9.999, 7.572], [1.799, 3.466, 8.52], [5.679, 4.941, 7.347], [5.818, 0.955, 5.399], [1.846, 7.443, 11.127], [1.825, 1.175, 6.254], [5.959, 8.655, 11.601], [1.164, 7.209, 6.465], [4.845, 2.131, 5.95], [5.746, 4.946, 5.714], [6.432, 3.749, 9.587], [6.341, 2.277, 11.656], [1.703, 10.051, 6.259], [3.126, 4.477, 11.043], [4.56, 8.755, 12.34], [7.899, 6.359, 11.706], [4.783, 4.526, 11.473], [5.318, 7.782, 7.588], [0.31, 5.913, 7.039], [3.46, 8.271, 5.913], [2.496, 5.972, 10.836], [8.858, 8.914, 8.738], [5.643, 9.071, 8.521], [2.808, 8.628, 10.595], [2.117, 8.838, 8.338], [7.311, 4.863, 5.249], [4.976, 3.59, 5.198], [1.847, 2.175, 7.542], [2.095, 8.552, 6.74], [9.539, 7.501, 9.373], [9.742, 8.993, 14.509], [7.783, 0.682, 9.95], [9.296, 1.217, 6.08], [8.993, 6.651, 12.787], [3.07, 3.836, 9.508], [4.357, 10.012, 8.839], [9.771, 6.56, 8.064], [8.389, 6.704, 10.207], [6.4, 3.652, 8.031], [5.002, 7.804, 5.988], [8.697, 2.614, 5.504], [0.372, 7.576, 10.365], [8.28, 0.032, 5.53], [10.334, 0.233, 9.902], [8.45, 1.277, 12.615], [0.509, 6.586, 15.215], [9.009, 0.037, 9.038], [7.373, 0.95, 11.498], [2.056, 7.717, 12.733], [6.719, 10.214, 5.935], [3.318, 1.574, 5.676], [5.481, 2.404, 7.46], [2.628, 3.731, 12.365], [0.912, 1.36, 10.374], [8.514, 4.124, 6.061], [2.323, 0.663, 9.876], [6.064, 8.851, 5.31], [6.195, 3.819, 11.13], [6.594, 7.252, 12.067], [1.253, 4.799, 7.771], [3.421, 8.377, 13.441], [6.073, 2.484, 21.81], [2.77, 6.466, 19.716], [7.538, 2.481, 23.203], [0.194, 9.73, 17.552], [6.334, 3.306, 14.752], [0.82, 5.984, 21.813], [0.821, 9.488, 21.81], [0.823, 2.487, 21.82], [8.796, 9.497, 21.612], [3.584, 7.738, 23.569], [2.842, 3.46, 19.044], [10.294, 3.783, 19.955], [4.568, 1.608, 17.358], [6.39, 4.229, 23.632], [3.547, 9.498, 21.614], [10.034, 1.035, 16.804], [0.806, 0.636, 15.308], [3.583, 4.236, 23.58], [4.96, 7.732, 22.104], [7.543, 5.981, 23.202], [2.241, 8.307, 19.557], [1.146, 7.736, 23.622], [8.799, 2.485, 21.621], [4.954, 0.734, 22.102], [4.675, 2.488, 19.249], [-0.182, 4.893, 17.106], [9.004, 4.988, 14.816], [10.204, 0.737, 22.105], [4.98, 0.719, 20.018], [4.611, 6.765, 16.42], [0.633, 9.559, 19.482], [6.396, 7.732, 23.628], [1.284, 2.259, 19.561], [9.01, 7.202, 14.759], [7.543, 9.485, 23.199], [4.019, 0.43, 15.744], [6.58, 2.661, 18.778], [10.182, 7.809, 19.9], [2.293, 5.984, 23.199], [6.07, 9.483, 21.814], [2.291, 2.485, 23.207], [8.83, 4.236, 23.576], [0.948, 2.272, 17.619], [1.139, 0.734, 23.631], [10.155, 0.875, 19.946], [4.014, 7.358, 14.533], [2.19, 0.475, 19.506], [5.095, 4.442, 19.986], [8.83, 0.733, 23.577], [3.322, 6.393, 17.814], [1.125, 5.793, 18.941], [6.3, 6.051, 19.331], [6.387, 0.734, 23.628], [8.816, 2.34, 17.756], [3.581, 0.737, 23.576], [1.142, 4.238, 23.634], [10.208, 7.737, 22.1], [8.453, 2.975, 19.533], [7.413, 8.453, 17.259], [10.207, 4.233, 22.108], [7.648, 7.526, 19.055], [8.797, 5.987, 21.616], [8.835, 7.738, 23.569], [3.55, 5.982, 21.616], [2.292, 9.488, 23.197], [3.548, 2.489, 21.622], [4.955, 4.23, 22.107], [0.798, 1.505, 11.928], [6.071, 5.98, 21.817], [9.605, 6.226, 18.67], [4.818, 7.448, 19.931], [7.38, 4.739, 11.83], [8.161, 3.25, 13.777], [7.267, 8.095, 15.188], [2.069, 4.41, 17.229], [4.013, 9.52, 18.996], [2.95, 9.726, 14.2], [1.235, 8.975, 15.656], [5.409, 8.546, 17.322], [1.455, 2.092, 13.831], [8.067, 10.32, 16.874], [6.828, 1.952, 16.66], [3.838, 4.91, 15.829], [4.336, 3.887, 14.086], [8.061, 4.922, 19.205], [6.141, 5.958, 17.357], [8.729, 1.728, 15.221], [3.02, 9.615, 16.888], [3.447, 2.04, 14.673], [9.068, 7.224, 16.932], [7.902, 10.252, 14.413], [5.899, 0.362, 15.217]]}, "notes_on_the_results": {"known_limit": "Where our DFT code holds a lanthanide's 4f shell in the core, it uses pslibrary's PAW files with an added f projector. That projector was set by agreement with VASP, so a repeat in VASP isn't wholly independent. "}, "run_times": ["melt and quench of 2 cells with the learned potential PET-MAD, 64 runs (164 atoms): 2,140 to 5,360 s each on 4 vCPUs (AMD EPYC, Intel Xeon).", "r²SCAN relaxation in our DFT code, 128 runs (164 atoms): 125 to 1,209 s each on 16 vCPUs (AMD EPYC, Intel Xeon).", "HSE06 single point in our DFT code, 4 runs (164 atoms): 485 to 1,834 s each on 16 vCPUs (AMD EPYC, Intel Xeon)."]}